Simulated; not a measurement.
{"formula": "SrYBS4", "space_group": "P2_1/m", "property": "band gap under pressure", "method": {"name": "r²SCAN, from cells of slightly less and more volume with the shape and atoms relaxed, at 0 K", "program": "dft", "known_error": "In our tests of r²SCAN on nine mostly stiff crystals without moments, the gap's dE/d ln V was on average 1.0 eV from the measured one and its dE/dP 7 meV per GPa, though a soft crystal's error per GPa can be many times that."}, "notes": ["The remaining notes are on the crystal's structure and ground state.", "The gap in r²SCAN is typically 20 to 30% too narrow, by our tests."], "caution": "Some of these results are doubtful; see the notes after them.", "structure": {"cell": {"a": 6.156, "b": 6.296, "c": 7.953, "beta": 107.51}, "sites": [["Sr", "2e", 0.2202, 0.25, 0.429], ["Y", "2e", 0.2707, 0.25, 0.947], ["B", "2e", 0.717, 0.25, 0.8107], ["S", "2e", 0.8935, 0.25, 0.0597], ["S", "2e", 0.906, 0.25, 0.651], ["S", "4f", 0.4839, 0.509, 0.2355]], "relaxed_in": "r²SCAN", "starting_structure": "a calculated one from the Alexandria database"}, "values": {"gap_slope_with_pressure_meV_per_GPa": -26.9, "gap_slope_with_log_volume_eV": 1.47, "least_direct_gap_slope_with_log_volume_eV": 0.56, "hydrostatic_bulk_modulus_GPa": 54.6}, "ground_state": {"method": "r²SCAN", "program": "dft", "energy_above_hull_meV_per_atom": 35, "band_gap_eV": 2.1, "magnetic_order": "none"}, "notes_on_the_results": {"notes": ["With 2% less and more volume (steps of 0.02 in ln V), and the shape and atoms relaxed, the pressure changes by +1.14 and −1.04 GPa, which is a bulk modulus of 54.6 GPa. Each 1% of volume changes a by 0.34%, b by 0.36% and c by 0.25%, and the angles too.", "The r²SCAN gap changes by −32 meV when squeezed and by +27 meV when stretched, so dE/d ln V is 1.47 eV and dE/dP is −26.9 meV per GPa.", "The least direct gap changes by −14 meV when squeezed and by +9 meV when stretched, so its dE/d ln V is 0.56 eV and its dE/dP is −10.3 meV per GPa.", "Its elastic constants didn't settle whether the structure is mechanically stable, and these results are for it with its symmetry kept.", "A slope of under 1 eV in the volume is within the method's error, so even its sign is unsure."]}, "run_times": {"this_property": ["r²SCAN relaxation in a fixed cell, 9 runs (14 atoms, 120 k-points): from 11 s (3 steps) to 20 s (5 steps) on 16 vCPUs (AMD EPYC), summing to 2.3 min.", "r²SCAN single point with band energies, 3 runs (14 atoms): from 7 s (30 k-points, bands at 51 k-points) to 10 s (30 k-points, bands at 61 k-points) on 16 vCPUs (AMD EPYC), summing to 25 s.", "Together these used 43 vCPU-minutes."]}}